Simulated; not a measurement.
{"formula": "Pd2Sc2O7", "space_group": "Fd-3m", "property": "Seebeck coefficient against doping and temperature", "of": {"carriers": "holes"}, "method": {"name": "Boltzmann equation at a constant relaxation time, on HSE06's bands with spin–orbit coupling", "program": "The DFT code and BoltzTraP2 26.3.1", "known_error": "In our only tests with gaps over 1 eV in r²SCAN, on three oxides and TiCoSb, whose gaps reach 2.2 eV, it fell short of all 14 measured coefficients, typically by a third. Our tests had bands that were fitted to HSE06's levels at fewer k-points."}, "notes": ["Each mass is that of one parabolic band with as many holes and the same conductivity or Seebeck coefficient.", "While one sign of carrier conducts, the coefficient depends on how the relaxation time changes with energy, and not on its length. The second set of values has scattering in proportion to the density of states, which in doped crystals missed measurements by more, nearly always falling short, and sometimes had the wrong sign.", "Doping only moves the Fermi level in the static crystal's bands, which is crude at 10²¹ per cm³. Phonon drag and polarons are left out, and whether the crystal can be so doped or so heated isn't calculated.", "The remaining notes are on the crystal's structure and ground state.", "In our tests on compounds of Rh, Ir, Pd, Pt or Au with oxygen or a halogen, the gap in r²SCAN was typically 30 to 50% narrower than HSE06's, which may itself be too wide."], "caution": "Some of these results are doubtful; see the notes after them.", "structure": {"origin_choice": 2, "cell": {"a": 9.809}, "sites": [["Pd", "16c", 0, 0, 0], ["Sc", "16d", 0.5, 0.5, 0.5], ["O", "8b", 0.375, 0.375, 0.375], ["O", "48f", 0.3468, 0.125, 0.125]], "relaxed_in": "r²SCAN", "starting_structure": "a calculated one from the Alexandria database"}, "values": {"net_doping_per_cm3": [1e+18, 1e+19, 1e+20, 1e+21], "seebeck_coefficient_microvolt_per_K": {"300 K": [838, 639, 442, 250], "600 K": [912, 714, 516, 318], "900 K": [939, 741, 542, 344]}, "seebeck_coefficient_with_scattering_by_density_of_states_microvolt_per_K": {"300 K": [746, 548, 352, 177], "600 K": [889, 691, 493, 301], "900 K": [938, 740, 541, 345]}, "conductivity_over_relaxation_time_1e18_per_ohm_m_s": {"300 K": [0.0034, 0.034, 0.34, 3.2], "600 K": [0.0026, 0.026, 0.26, 2.5], "900 K": [0.0023, 0.023, 0.23, 2.3]}, "fermi_level_below_the_valence_band_top_eV": {"300 K": [-0.18, -0.12, -0.06, 0.0], "600 K": [-0.43, -0.31, -0.19, -0.07], "900 K": [-0.69, -0.51, -0.33, -0.15]}, "conductivity_mass_in_electron_masses": {"300 K": [8.2, 8.2, 8.3, 8.8], "600 K": [11, 11, 11, 11], "900 K": [12, 12, 12, 12]}, "seebeck_mass_in_electron_masses": {"300 K": [14, 14, 14, 15], "600 K": [13, 13, 13, 13], "900 K": [11, 11, 11, 10]}, "highest_power_factor_over_relaxation_time_1e10_W_per_m_K2_s": {"300 K": 20, "600 K": 26, "900 K": 27}, "doping_at_that_power_factor_per_cm3": {"300 K": 1e+21, "600 K": 1e+21, "900 K": 1e+21}, "seebeck_coefficient_at_that_power_factor_microvolt_per_K": {"300 K": 250, "600 K": 318, "900 K": 344}, "gap_of_these_bands_eV": 3.06}, "ground_state": {"method": "r²SCAN", "program": "dft", "energy_above_hull_meV_per_atom": 0, "magnetic_order": "none"}, "notes_on_the_results": {"notes": ["The holes are so heavy that they may hop rather than move in bands, which the calculation assumes.", "HSE06's levels were calculated at every k-point. A rough fit to them, from r²SCAN's bands, served only to choose the first of those k-points.", "The bands have a gap of 3.06 eV, against a gap of 1.72 eV in r²SCAN with spin–orbit coupling.", "Within 0.3 eV of their top, the valence bands have maxima at Γ (one valley, shared by 2 bands), at X (3 valleys, shared by 2 bands, 0.03 eV lower), at Γ (one valley, 0.04 eV lower), at X (3 valleys, shared by 2 bands, 0.08 eV lower) and further off at other points. Valleys with a barrier of under 15 meV between them count as one. Where two bands cross, the interpolation can make the crossing look like a valley.", "The sums count the calculated bands' states within 1.2 eV of the band edges, with BoltzTraP2's limit on the Fermi function's argument (fd._FD_XMAX) set to 60. For the second set, our script finds the mean squared velocity at each energy in bins of 0.005 meV, on up to eight randomly shifted k-meshes.", "BoltzTraP2 interpolated the bands from 36 k-points that symmetry leaves distinct, and misses further points near the edges by about 3 meV. As a check, the sums were repeated with those further points in the interpolation, with other random shifts. That changes the given tables of Seebeck coefficients and conductivities by 4% or less, with a coefficient's size taken as at least 86 μV/K and at most 500.", "The highest power factor is sought among the dopings of 10¹⁷ to 10²¹ per cm³ that give the coefficient the carriers' own sign, and leave the Fermi level within 0.5 eV of the gap. At 300, 600 and 900 K it is still rising at one of those limits."]}, "run_times": {"this_property": ["r²SCAN+SOC single point with band energies, 4 runs (22 atoms, 4×4×4 k-mesh): from 10 s (bands at 3 k-points) to 36 s (bands at 66 k-points) on 16 vCPUs (Intel Xeon), summing to 81 s.", "Gaussian-process model of a hybrid's correction to the bands, 5 runs: 1 to 2 s each on 4 vCPUs (Intel Xeon), summing to 7 s.", "HSE06+SOC single point with band energies, 5 runs (22 atoms, 16 k-points, light settings): from 60 s (bands at 9 k-points) to 1.8 min (bands at 12 k-points) on 32 vCPUs (Intel Xeon), summing to 7.2 min.", "HSE06+SOC single point with band energies, 2 runs (22 atoms, 16 k-points, light settings): 4.9 min (bands at 39 k-points) and 16 min (bands at 38 k-points) on 32 vCPUs (Intel Xeon).", "BoltzTraP2, band interpolation and Boltzmann transport, 2 runs (22 atoms, 21 bands): 17 s (36 irreducible k-points) and 18 s (68 irreducible k-points) on 4 vCPUs (AMD EPYC).", "BoltzTraP2, band interpolation and search for valleys (22 atoms, 21 bands, 36 irreducible k-points): 2 s on 4 vCPUs (AMD EPYC).", "Together these used 15 vCPU-hours."]}}